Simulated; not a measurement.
{"formula": "LaAg2F6", "space_group": "C2/m", "property": "Bader charges", "method": {"name": "r²SCAN, with Bader's analysis of the density", "program": "our DFT code", "known_error": "In our tests on over 100 crystals, our DFT code's and VASP's mean charges of an element differed by 0.01 e in the median, and by about 0.3 e at most, in perchlorates, where our DFT code's match a calculation with all the electrons."}, "notes": ["A Bader charge is not an oxidation state: in a salt it's usually smaller, and in an alloy it also counts how the atoms share the space.", "Our own script averages the atoms' charges, and gives any maximum of the density on a bond between two like atoms of a non-metal or metalloid to those atoms.", "Electrons between the atoms, as in an electride, count as an atom's unless the density has a maximum there.", "The remaining notes are on the crystal's structure and ground state.", "Without a U, r²SCAN can turn an insulating oxide or halide with moments into a metal.", "r²SCAN can give a metal moments that are too large, or that the real one lacks, and can choose the wrong order."], "caution": "The crystal's structure or ground state is in some doubt; see the notes after the results.", "values": {"mean_charges_e": {"Ag": 1.05, "La": 2.39, "F": -0.75}, "mean_basin_volumes_Å3": {"Ag": 18.8, "La": 18.4, "F": 15.6}}, "structure": {"cell": {"a": 11.763, "b": 4.274, "c": 7.569, "beta": 124.77}, "sites": [["Ag", "4i", 0.1852, 0, 0.6304], ["La", "2a", 0, 0, 0], ["F", "4i", 0.005, 0, 0.6961], ["F", "4i", 0.2439, 0, 0.3269], ["F", "4i", 0.3772, 0, 0.955]], "relaxed_in": "r²SCAN", "starting_structure": "a calculated one from the Alexandria database"}, "ground_state": {"method": "r²SCAN", "program": "our DFT code", "energy_above_hull_meV_per_atom": 107, "magnetic_order": "ferromagnetic", "kind_of_order_is_decided_in_this_method": false}, "notes_on_the_results": {"notes": ["The basins leave out 4% of the cell, where the density is under 0.001 electrons per bohr³.", "The remaining notes are on the crystal's structure and ground state.", "Started from a learned potential's guess instead, DFT relaxes the crystal into another form, with space group C2/m and 17.34 Å³ per atom, which is 11 meV per atom lower, and which the energy above the hull doesn't count.", "The magnetic order is undecided, since the lowest states are too close to rank with confidence."]}, "run_times": {"this_property": ["Our DFT code, r²SCAN single point with Bader charges (9 atoms, 768 k-points, spin-polarised): 35 s on 16 vCPUs (AMD EPYC)."]}}